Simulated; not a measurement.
{"formula": "La3Sn4Bi", "space_group": "I4/mcm", "property": "optical response and colour of a metal", "method": {"name": "r²SCAN", "program": "dft", "known_error": "In our tests on 21 metals, its reflectance near 633 nm missed the measured one by 4 percentage points in the median, but by 19 to 28 in copper, TiN and AuAl₂, and in an earlier test by 38 in VN."}, "notes": ["The spectrum is that of independent particles, without local fields or spin–orbit coupling. The free electrons' damping isn't calculated, but taken as 0.1 eV. The transitions between bands are smeared by 0.1 eV, and their lifetimes, which would smooth peaks and dips, are left out.", "A reflectance is a flat surface's at normal incidence, and the colour is that of its mirror reflection in daylight. They and ε are means over polarisations. The film is free-standing and has that mean ε, and the sunlight is AM1.5G. The sphere is far smaller than the wavelength, and a value for a range is a mean over photon energy.", "r²SCAN misplaces the f levels of La, so the transitions from or to them are unreliable.", "The lowest plasmon is taken as the first energy at which ε₁ rises through zero with an ε₂ under 2, or under 5 if that zero is sharp. The strongest peak of energy loss can lie far higher. Over 8 eV ε₁ often grazes zero, so the plasmon can be many eV wide, and another zero could have counted. Its energy hasn't been tested against measurement."], "values": {"unscreened_plasma_energy_of_free_electrons_eV": 2.41, "least_unscreened_plasma_energy_over_polarisations_eV": 2.14, "polarisation_of_plasmon_and_onset": "across c", "lowest_plasmon_eV": 12.88, "interband_onset_eV": null, "reflectance_percent": {"450 nm": 53, "550 nm": 53, "633 nm": 52, "650 nm": 52}, "permittivity_at_633_nm": {"ε1": 3.6, "ε2": 21}, "interband_ε2": {"0.5 eV": 56, "0.75 eV": 32, "1 eV": 26, "1.25 eV": 29, "1.5 eV": 26, "2 eV": 21, "3 eV": 17, "5 eV": 8.0}, "colour_CIELAB": {"L*": 78, "a*": 0, "b*": -1, "C*": 1}, "sunlight_absorbed_by_an_opaque_piece_percent": 45, "daylight_through_a_10_nm_film_percent": 21, "width_of_hyperbolic_range_eV": 0.0, "absorption_of_a_small_sphere_in_water_um2_per_um3": {"400 to 700 nm": 13, "700 to 1350 nm": 4.9}, "mean_interband_ε2_from_800_to_2500_nm": 31}, "structure": {"cell": {"a": 8.779, "c": 12.663}, "sites": [["La", "4a", 0, 0, 0.25], ["La", "8h", 0.1614, 0.6614, 0], ["Sn", "16l", 0.1381, 0.6381, 0.3191], ["Bi", "4c", 0, 0, 0]], "relaxed_in": "r²SCAN", "starting_structure": "a guess, made by putting other elements into another crystal's structure, and relaxing or resizing it with learned potentials"}, "ground_state": {"method": "r²SCAN", "program": "dft", "energy_above_hull_meV_per_atom": 27, "magnetic_order": "none"}, "notes_on_the_results": {"notes": ["The free electrons' plasma energy is 2.41 eV (2.5 across c and 2.1 along c). The plasmon is given for light polarised across c, where the crystal conducts best. That polarisation's ε₁ first rises through zero at 0.86 eV, but with an ε₂ of 29 that is too damped to count as a plasmon. The lowest zero that is sharp, or has little loss, is the plasmon at 12.88 eV.", "For light polarised across c, the ε₂ of the transitions between bands is already over 1 at 0.3 eV, the lowest energy that is looked at, so no onset is given. A clear window, in which it stays under 1 just above the plasmon, is looked for only where the plasmon lies under 5 eV.", "The absorption of a small sphere of it in water has no strong, clear peak between 0.5 and 5 eV, but rises to 65 μm² per μm³ by 5 eV. The sphere's plasmon needs ε₁ near −3.5 and a small ε₂.", "From 2.53 eV to 2.82 eV, ε₁ is negative for one polarisation and positive for another, and that is the widest of several such stretches. But to count as hyperbolic it has to be larger in size than ε₂ in both, and no such range is 0.05 eV wide. Within that stretch it comes nearest at 2.68 eV, where ε is −1.5 + 19i across c and 1.9 + 20i along c."]}, "run_times": {"this_property": ["r²SCAN single point with independent-particle optics (16 atoms, 5×5×5 k-mesh, 309 bands, k·p interpolation between the k-points): 3.6 min on 4 vCPUs (AMD EPYC)."]}}